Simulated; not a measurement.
{"formula": "TlInSn2Br6", "space_group": "R3", "property": "orbital make-up of the electronic states", "method": {"name": "r²SCAN+rVV10, with Löwdin's projections of the states", "program": "our DFT code", "known_error": "In our tests on 61 crystals, our DFT code and VASP agreed within 0.05 eV on a centre and 1 point on a share nine times in ten, but another choice of orbitals often changes a share by 10 to 60% of itself, and typically moves a centre by 0.1 eV, or by 0.3 for an early metal's d and 0.7 for a metal's p."}, "notes": ["Our DFT code projects the states on free atoms' orbitals, made orthogonal by Löwdin's method, and our own script averages over energy, so counts and shares are approximate.", "A shell's centre is the mean energy of the middle 80% of its filled states, over all its element's atoms, and its marks are the means around their 10% and 90% points. Its count includes its share of the bonds, so a formally empty shell has one too.", "Energies are from the valence-band top, and states are counted down to −17 eV. A shell may have gaps between its marks, so its centre is a mean and needn't be a level. Weight in a distant band can pull a mark far out, and the centre too.", "The shares of the highest filled and the lowest empty state are means over any states that are degenerate with them. Those within 0.3 eV can differ, since a flatter band nearby can outweigh that state.", "The rest of the states lies in shells that aren't named, such as most elements' outer s, or in no orbital, as between the atoms.", "These states are calculated without spin–orbit coupling, which would split Br 4p, In 5p, Sn 5p and Tl 6p.", "The remaining notes are on the crystal's structure and ground state.", "Without spin–orbit coupling, the gap in r²SCAN+rVV10 of a halide of Tl or Pb is typically about 10% too narrow.", "With spin–orbit coupling a gap in r²SCAN+rVV10 is usually too narrow, so it needn't be nearer the real one than the gap without."], "caution": "The crystal's structure or ground state is in some doubt; see the notes after the results.", "structure": {"cell": {"a": 8.492, "c": 16.383}, "sites": [["Tl", "3a", 0, 0, 0], ["In", "3a", 0, 0, 0.497], ["Sn", "3a", 0, 0, 0.2474], ["Sn", "3a", 0, 0, 0.7446], ["Br", "9b", 0.0588, 0.4216, 0.5123], ["Br", "9b", 0.0673, 0.6476, 0.0179]], "relaxed_in": "r²SCAN+rVV10", "starting_structure": "a calculated one from the Alexandria database"}, "values": {"filled_shells": {"Tl 6s": {"electrons_per_atom": 2.0, "centre_eV": -3.87, "lower_mark_eV": -4.8, "upper_mark_eV": -1.0}, "Tl 6p": {"electrons_per_atom": 0.8, "centre_eV": null, "lower_mark_eV": null, "upper_mark_eV": -1.4}, "In 5s": {"electrons_per_atom": 1.9, "centre_eV": -2.12, "lower_mark_eV": -4.1, "upper_mark_eV": -0.1}, "In 5p": {"electrons_per_atom": 0.8, "centre_eV": null, "lower_mark_eV": null, "upper_mark_eV": -0.9}, "Sn 5s": {"electrons_per_atom": 1.9, "centre_eV": -4.93, "lower_mark_eV": -7.7, "upper_mark_eV": -0.4}, "Sn 5p": {"electrons_per_atom": 1.5, "centre_eV": null, "lower_mark_eV": null, "upper_mark_eV": -1.0}, "Br 4p": {"electrons_per_atom": 5.3, "centre_eV": -2.06, "lower_mark_eV": -4.1, "upper_mark_eV": -0.7}}, "shares_within_0.3_eV_of_the_valence_band_top_percent": {"Br 4p": 53, "In 5s": 29, "Sn 5s": 11, "Sn 5p": 4, "In 5p": 2, "the rest": 1}, "shares_within_0.3_eV_of_the_conduction_band_bottom_percent": {"Sn 5p": 52, "Br 4p": 12, "In 5p": 12, "Tl 6p": 11, "Sn 5s": 2, "In 5s": 1, "the rest": 10}, "shares_of_the_highest_filled_state_percent": {"Br 4p": 59, "In 5s": 23, "Sn 5s": 12, "Sn 5p": 4, "In 5p": 1, "the rest": 1}, "shares_of_the_lowest_empty_state_percent": {"Sn 5p": 45, "In 5p": 17, "Tl 6p": 15, "Br 4p": 9, "Sn 5s": 2, "In 5s": 1, "the rest": 11}}, "ground_state": {"method": "r²SCAN+rVV10", "program": "our DFT code", "energy_above_hull_meV_per_atom": 51, "magnetic_order": "none"}, "notes_on_the_results": {"notes": ["Part of Tl 6p lies far down, among the s bands, which pull its lower mark down to −14.5 eV, and can pull its centre too, which comes out at −4.30 eV, so neither is given as a value.", "Part of In 5p lies far down, among the s bands, which pull its lower mark down to −14.5 eV, and can pull its centre too, which comes out at −4.03 eV, so neither is given as a value.", "Part of Sn 5p lies far down, among the s bands, which pull its lower mark down to −13.8 eV, and can pull its centre too, which comes out at −3.93 eV, so neither is given as a value.", "The remaining notes are on the crystal's structure and ground state.", "The crystal's relaxation moved far from the starting structure."]}, "run_times": {"this_property": ["Our DFT code, r²SCAN+rVV10 single point with density of states (10 atoms, 4×4×4 k-mesh, 9×9×9 k-mesh for the density of states): 50 s on 16 vCPUs (Intel Xeon)."]}}